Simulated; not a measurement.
{"step": "SiH2Br2* → SiH2Br* + Br*", "face": "ScSi(010)", "about": "Part of a network of reactions for the thermal atomic layer deposition of ScSi on itself. The slab was cut from the crystal at rev-vdW-DF2's lattice (a = 3.975, b = 9.870, c = 3.658 Å), and is 7.6 Å thick, with its lowest 50% of atoms held and Sc and Si outermost. In rev-vdW-DF2 it had the lowest surface energy of 26 endings of 9 low-index faces that aren't polar, each in its smallest cell, at chemical potentials midway between those of the film's equilibria with its two neighbouring solids. In rev-vdW-DF2's tests of this slab with Cl, CO and an adatom, a finer k-mesh than the energies' moved an energy of adsorption by up to 0.01 eV (0.6%), a wider cell (where the site was the same) by 0.007 eV (0.3%), and more held layers by 0.02 eV (1.1%), where the percentages are of those energies' mean size. Its low work function can bring the program's warning of density in the vacuum, but 7.5 Å more vacuum moved the energies of HN(CH₃)₂, CH₃ and Br by at most 0.001 eV (0.1% of their binding).", "method": "Plane-wave PAW DFT in our DFT code. rev-vdW-DF2 made the structures and vibrations, from starts that learned potentials proposed, and r²SCAN+rVV10, optB88-vdW and RPBE are single points on those structures. optB88-vdW is close kin to rev-vdW-DF2, so their agreement shows little, and RPBE has no dispersion, so it binds large fragments too weakly. A star marks what is adsorbed. Each fragment is alone in its cell on a clean face, where a film that grows is crowded and rough. Energies are electronic, with no zero-point energy unless they say so. The slab is Sc32Si32, with its lowest 32 atoms held, in a cell of 1.16 nm² by 25 Å, with a dipole correction. Its k-mesh is 2×2 shifted for structures and 3×3 for energies, which are extrapolated from a Gaussian smearing of 0.2 eV. Each energy had a search for lower electronic states. rev-vdW-DF2's also tested for a magnet, and the other methods have spin only where it found one. Wavenumbers are with the slab held still, so by the reduced mass the stretch of a bond to one of its atoms is too low, by up to about half where that atom is much the lighter. Reactants and products are each at their lowest found, and apart, from runs that aren't among those timed here. For a metal complex that any cycle doses, a whole silane, H2, O2, O3 and N2O, that is only among the forms in which it lands from the gas. Free molecules and solids were relaxed in rev-vdW-DF2 too, in cells and meshes of their own, and each method has one cutoff for them and the slab. Atoms count as bonded within 1.22 times the sum of their covalent radii plus 0.1 Å, and hollows of different stacking aren't told apart.", "search": "The learned potential PET-MAD began 18 scans and 40 guesses with the bonds half made, and refined the lowest, which it also tried at 24 other places. Another learned potential climbed from 32 copies of the lowest tops. DFT tried 1 of the lowest paths, and a lower one may exist. Moves between sites and conformers are taken to be faster than the step. One calculator jumped between all these structures, which is the likely cause of any warning on its trajectory's energy.", "known_errors": ["Against 15 barriers of small molecules on Ru, Rh, Ir and NiAl, derived from measurements (three are those of functionals that match molecular beams, one of them RPBE), the mean absolute error was 0.41 eV (46% of the mean size) in rev-vdW-DF2, 0.50 (55%) in r²SCAN+rVV10, 0.35 (39%) in optB88-vdW and 0.16 (18%) in RPBE. On average rev-vdW-DF2 put the 7 from the gas 0.56 eV (77%) too low, the 5 splittings on the surface 0.29 eV (31%) too low and the 3 recombinations 0.28 eV (22%) too high. In rev-vdW-DF2, 29 differences between them of over 0.2 eV (0.87 on average) were 58% off, and 86% had the right sign. So rev-vdW-DF2 missed our pass mark (0.2 eV and 25%, with differences under 50% off and 85% right in sign). RPBE met it. Trends between faces are barely tested. No measured case had a halogen, a precursor or a large ligand, or was on Mo or a silicide.", "A random 162 steps were searched again on PET-MAD alone, about three times as hard and from another seed. In rev-vdW-DF2 its top was over 0.1 eV lower (about 14% of a typical barrier) in 24, and that much higher in 11. Only 10 of the lower ones were converged saddles that lead to the products, and those were at most 0.5 eV lower.", "As a test of the program alone, VASP made r²SCAN+rVV10 single points on the same structures for 1099 steps of smaller fragments without spin. Its barriers differed from our DFT code's by a mean 0.004 eV (0.6% of their mean size), and by at most 0.03."], "outcome": "In DFT a rough band between a minimum of the reactants and one of the products showed no saddle above both, so the top is the highest minimum on it.", "top_above_the_reactants_eV": {"rev-vdW-DF2": 0.0, "r²SCAN+rVV10": 0.0, "optB88-vdW": 0.0, "RPBE": 0.0, "range": "0.00 eV, of values near zero (0.00 eV without RPBE)"}, "top_above_the_free_molecule_eV": {"rev-vdW-DF2": -3.16, "r²SCAN+rVV10": -3.22, "optB88-vdW": -3.3, "RPBE": -2.17, "range": "1.13 eV, 38% of their mean size (0.14 eV without RPBE)", "signs": "agree"}, "rates": {"about": "By transition-state theory, at kT/h over the highest in free energy of the top and the two sides, with no tunnelling, diffusion or count of equivalent paths. Where two fragments meet, a constant is per site, and is to be multiplied by both coverages. The adsorbate's atoms vibrate harmonically on a rigid slab, with imaginary modes and those under 50 cm⁻¹ raised to that, which understates the entropy of what is loosely bound.", "°C": [200, 300, 400], "forward": {"rev-vdW-DF2_zero_point_change_to_the_top_eV": 0.0, "rev-vdW-DF2_prefactor_over_the_top_at_300_°C_per_s": "1.2e+13", "log10_rate_constant_per_s": {"rev-vdW-DF2": [13.0, 13.1, 13.1], "r²SCAN+rVV10": [13.0, 13.1, 13.1], "optB88-vdW": [13.0, 13.1, 13.1], "RPBE": [13.0, 13.1, 13.1], "range": [0.0, 0.0, 0.0], "range_without_RPBE": [0.0, 0.0, 0.0]}}, "backward": {"rev-vdW-DF2_zero_point_change_to_the_top_eV": 0.02, "rev-vdW-DF2_prefactor_over_the_top_at_300_°C_per_s": "1.7e+13", "log10_rate_constant_per_s": {"rev-vdW-DF2": [5.2, 6.6, 7.7], "r²SCAN+rVV10": [4.2, 5.9, 7.0], "optB88-vdW": [5.5, 6.9, 7.9], "RPBE": [4.9, 6.5, 7.5], "range": [1.3, 1.0, 0.9], "range_without_RPBE": [1.3, 1.0, 0.9]}}, "from_the_gas": {"about": "Of an ideal gas that is trapped at every collision, and then either leaves or takes this step, on 15 sites a nm².", "collisions_per_site_and_s_at_10_Pa": [5900.0, 5300.0, 4900.0], "log10_chance_per_collision": {"rev-vdW-DF2": [0.0, 0.0, 0.0], "r²SCAN+rVV10": [0.0, 0.0, 0.0], "optB88-vdW": [0.0, 0.0, 0.0], "RPBE": [0.0, 0.0, 0.0], "range": [0.0, 0.0, 0.0], "range_without_RPBE": [0.0, 0.0, 0.0]}}}, "in_rev-vdW-DF2": {"apart": {"SiH2Br2*": "Br to 2 Sc (×2); Si to 2 Sc; H to 1 Sc", "Br*": "Br to 2 Sc", "SiH2Br*": "Si to 2 Sc and 1 Si; H to 1 Sc; Br to 2 Sc"}, "along_the_path": {"before": {"eV_against_the_top_on_the_structures_mesh": 0.0, "parting_Br1–Si2_Å": 2.77, "bonded": "Br to 2 Sc (×2); Si to 2 Sc; H to 1 Sc"}, "top": {"eV_against_the_top_on_the_structures_mesh": 0.0, "parting_Br1–Si2_Å": 2.77, "bonded": "Br to 2 Sc (×2); Si to 2 Sc; H to 1 Sc"}, "after": {"eV_against_the_top_on_the_structures_mesh": -0.16, "parting_Br1–Si2_Å": 3.49, "bonded": "Br to 2 Sc (×2); Si to 2 Sc; H to 1 Sc"}}, "at_the_top": {"bonds_to_the_slab_Å": {"Br1–Sc(s)": [2.73, 3.15], "Si2–Sc(s)": [2.79, 2.95], "H3–Sc(s)": [2.19], "Br5–Sc(s)": [2.76, 2.99]}, "own_bonds_Å": {"Br1–Si2": 2.77, "Si2–H3": 1.58, "Si2–H4": 1.51, "Si2–Br5": 2.79}, "bader_charge_e": -1.5, "bader_charges_e": {"Br1": -0.66, "Si2": 1.15, "H3": -0.69, "H4": -0.63, "Br5": -0.67}, "work_function_eV": {"clean": 2.93, "with_it": 3.9}, "d_band_centre_of_the_bonded_atoms_when_clean_eV": 1.38, "largest_move_of_a_slab_atom_Å": 0.22, "wavenumbers_cm-1": "19 44 59 86 94 119 123 152 190 414 620 721 1007 1668 2054", "structure_Å": "Br1 0.00 0.00 2.49; Si2 0.30 2.75 2.33; H3 -1.23 3.05 2.08; H4 0.22 2.79 3.83; Br5 0.31 5.53 2.42; Sc(s) -0.78 -1.14 0.13; Sc(s) 1.58 1.47 0.20; Sc(s) -1.17 4.18 0.21; Sc(s) 1.20 6.78 0.13"}}, "doubts": ["Some of these results are doubtful; see the notes after them."], "notes_on_the_results": {"doubts": ["SiH2Br* is 0.57 eV higher in rev-vdW-DF2 in the lowest pose found with no bond past the usual limit.", "On PET-MAD the molecule broke as it landed in 68 of 112 tries, so it probably also has a faster way to split than this one."]}, "run_times": ["a search for a fragment's poses with the learned potential PET-MAD (69 atoms): 831 s on 16 vCPUs (Intel Xeon).", "a search for a step's saddles with the learned potential PET-MAD (69 atoms): 417 s on 16 vCPUs (AMD EPYC).", "rev-vdW-DF2 search for a saddle and its ends in our DFT code, with the learned potential PET-MAD choosing the steps (69 atoms): 1,352 s on 16 vCPUs (Intel Xeon).", "rev-vdW-DF2 relaxation of a slab in our DFT code (64 atoms): 66 s on 16 vCPUs (Intel Xeon).", "rev-vdW-DF2 single point on a slab in our DFT code, with a search for lower electronic states, 3 runs (64 to 69 atoms): 26 to 242 s each on 16 vCPUs (AMD EPYC, Intel Xeon).", "r²SCAN+rVV10 single point on a slab in our DFT code, with a search for lower electronic states, 2 runs (64 to 69 atoms): 99 to 152 s each on 16 vCPUs (AMD EPYC).", "optB88-vdW single point on a slab in our DFT code, with a search for lower electronic states, 2 runs (64 to 69 atoms): 34 s each on 16 vCPUs (AMD EPYC).", "RPBE single point on a slab in our DFT code, with a search for lower electronic states, 2 runs (64 to 69 atoms): 33 to 48 s each on 16 vCPUs (AMD EPYC, Intel Xeon).", "searches for saddles and their ends with a learned potential, and not DFT (69 atoms): 20 s on one shared H100.", "rev-vdW-DF2 force constants of an adsorbate by finite differences in our DFT code (69 atoms): 346 s on 16 vCPUs (Intel Xeon)."]}